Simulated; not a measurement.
{"formula": "LaPt2Au3", "space_group": "Imm2", "property": "optical response and colour of a metal", "method": {"name": "r²SCAN", "program": "dft", "known_error": "In our tests on 21 metals, its reflectance near 633 nm missed the measured one by 4 percentage points in the median, but by 19 to 28 in copper, TiN and AuAl₂, and in an earlier test by 38 in VN."}, "notes": ["The spectrum is that of independent particles, without local fields or spin–orbit coupling. The free electrons' damping isn't calculated, but taken as 0.1 eV. The transitions between bands are smeared by 0.1 eV, and their lifetimes, which would smooth peaks and dips, are left out.", "A reflectance is a flat surface's at normal incidence, and the colour is that of its mirror reflection in daylight. They and ε are means over polarisations. The film is free-standing and has that mean ε, and the sunlight is AM1.5G. The sphere is far smaller than the wavelength, and a value for a range is a mean over photon energy.", "r²SCAN puts the filled d bands of Au too high, so any transitions from them begin too low, in a true metal by some tenths of an eV. r²SCAN misplaces the f levels of La, so the transitions from or to them are unreliable.", "The lowest plasmon is taken as the first energy at which ε₁ rises through zero with an ε₂ under 2, or under 5 if that zero is sharp. The strongest peak of energy loss can lie far higher. Over 8 eV ε₁ often grazes zero, so the plasmon can be many eV wide, and another zero could have counted. Its energy hasn't been tested against measurement."], "structure": {"cell": {"a": 5.465, "b": 5.537, "c": 7.702}, "sites": [["La", "2a", 0, 0, 0], ["Pt", "4d", 0, 0.2493, 0.3681], ["Au", "2b", 0, 0.5, 0.7447], ["Au", "4c", 0.2486, 0, 0.6168]], "relaxed_in": "r²SCAN", "starting_structure": "a guess, made by putting other elements into another crystal's structure, and relaxing or resizing it with learned potentials"}, "values": {"unscreened_plasma_energy_of_free_electrons_eV": 2.43, "least_unscreened_plasma_energy_over_polarisations_eV": 2.24, "polarisation_of_plasmon_and_onset": "along a", "lowest_plasmon_eV": 23.76, "interband_onset_eV": null, "reflectance_percent": {"450 nm": 56, "550 nm": 53, "633 nm": 55, "650 nm": 56}, "permittivity_at_633_nm": {"ε1": 1.9, "ε2": 24}, "interband_ε2": {"0.5 eV": 19, "0.75 eV": 23, "1 eV": 28, "1.25 eV": 41, "1.5 eV": 38, "2 eV": 23, "3 eV": 14, "5 eV": 8.9}, "colour_CIELAB": {"L*": 78, "a*": 2, "b*": -1, "C*": 2}, "sunlight_absorbed_by_an_opaque_piece_percent": 44, "daylight_through_a_10_nm_film_percent": 20, "width_of_hyperbolic_range_eV": 0.0, "absorption_of_a_small_sphere_in_water_um2_per_um3": {"400 to 700 nm": 13, "700 to 1350 nm": 3.3}, "mean_interband_ε2_from_800_to_2500_nm": 31}, "ground_state": {"method": "r²SCAN", "program": "dft", "energy_above_hull_meV_per_atom": 0, "magnetic_order": "none"}, "notes_on_the_results": {"notes": ["The free electrons' plasma energy is 2.43 eV (2.6 along a, 2.2 along b and 2.5 along c). The plasmon is given for light polarised along a, where the crystal conducts best. That polarisation's ε₁ first rises through zero at 0.36 eV, but with an ε₂ of 29 that is too damped to count as a plasmon. The lowest zero that is sharp, or has little loss, is the plasmon at 23.76 eV.", "Up to 8 eV, the mean ε₂ of the transitions between bands has a local peak of 47 at 1.4 eV. For light polarised along a, the ε₂ of the transitions between bands is already over 1 at 0.3 eV, the lowest energy that is looked at, so no onset is given. A clear window, in which it stays under 1 just above the plasmon, is looked for only where the plasmon lies under 5 eV.", "At 633 nm, by axis, ε is −0.61 + 29i along a, 0.77 + 22i along b and 5.7 + 22i along c. Depending on the polarisation, it reflects 60% along a, 55% along b and 52% along c, a contrast of 8 points.", "The absorption of a small sphere of it in water has no strong, clear peak between 0.5 and 5 eV, but rises to 52 μm² per μm³ by 5 eV. The sphere's plasmon needs ε₁ near −3.5 and a small ε₂.", "From 2.28 eV to 3.21 eV, ε₁ is negative for one polarisation and positive for another, and that is the widest of several such stretches. But to count as hyperbolic it has to be larger in size than ε₂ in both, and no such range is 0.05 eV wide. Within that stretch it comes nearest at 2.64 eV, where ε is −4.5 + 19i along a, 2.5 + 17i along b and −0.72 + 24i along c."]}, "run_times": {"this_property": ["r²SCAN single point with independent-particle optics (6 atoms, 8×8×8 k-mesh, 57 empty bands): 20 min on 4 vCPUs (AMD EPYC)."]}}